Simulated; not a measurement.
{"material": "amorphous As₁₀Se₉₀", "nominal_atomic_percent": {"As": 10.0, "Se": 90.0}, "how_its_cells_were_made": "A learned potential (a NEP) cooled 6 melts of about 100 atoms (starting temperature 1200 K) at 0.7 K/ps, under 0.3 GPa, and another, PET-MAD, annealed them. VASP, in r²SCAN+rVV10 without spin, then relaxed each glass's atoms and volume at 0 K. The melts were cooled under a load, which was chosen to bring six trial glasses near their measured densities. So fast a quench leaves more disorder than a real glass has, and the composition may really crystallise or unmix.", "cell": "Number 2 of 6. One cell's values scatter about the glass's.", "atoms_in_the_cell": {"As": 10, "Se": 90}, "structure": {"method": "A learned potential's quench, last relaxed in r²SCAN+rVV10 by our DFT code.", "cubic_cell_side_angstrom": 14.558, "positions_angstrom": {"As": [[14.0, 8.6, 3.05], [4.55, 7.57, 14.41], [9.04, 7.36, 13.44], [13.98, 4.68, 8.23], [9.67, 4.52, 0.58], [1.09, 10.85, 10.46], [5.07, 0.52, 0.17], [2.15, 11.03, 3.19], [14.3, 1.97, 14.39], [3.2, 4.87, 1.23]], "Se": [[13.45, 6.75, 7.04], [12.99, 13.05, 2.23], [8.25, 10.01, 6.09], [4.97, 10.99, 0.82], [11.46, 8.32, 9.12], [9.72, 2.24, 4.6], [9.98, 0.7, 0.66], [13.73, 2.2, 5.55], [4.52, 10.9, 7.27], [2.82, 6.19, 5.75], [14.46, 10.77, 4.04], [11.84, 10.06, 7.58], [3.24, 1.49, 1.37], [4.64, 9.45, 5.38], [1.68, 7.5, 9.42], [9.73, 10.83, 1.03], [3.9, 3.35, 4.38], [11.64, 8.57, 3.5], [12.39, 3.18, 7.25], [4.27, 13.93, 4.17], [2.47, 12.6, 4.99], [4.5, 6.73, 2.09], [7.96, 3.65, 4.17], [6.29, 9.23, 14.48], [5.77, 5.24, 7.5], [11.6, 0.36, 2.33], [3.24, 14.27, 8.8], [13.66, 0.2, 12.83], [5.59, 14.19, 8.75], [1.5, 8.41, 0.22], [6.28, 10.58, 8.73], [3.42, 5.52, 7.93], [3.53, 1.32, 5.4], [8.12, 7.96, 10.33], [12.46, 5.02, 10.1], [14.42, 3.79, 12.72], [6.07, 2.97, 7.89], [9.6, 5.1, 12.8], [3.94, 11.61, 12.43], [7.62, 13.25, 1.89], [7.0, 6.99, 5.1], [9.37, 3.36, 9.51], [12.87, 2.92, 11.11], [2.47, 1.9, 8.38], [2.5, 8.51, 5.69], [10.99, 1.98, 13.46], [12.07, 4.83, 0.62], [11.31, 7.99, 12.86], [9.77, 0.55, 11.91], [5.98, 5.91, 13.23], [1.96, 4.14, 3.17], [9.63, 13.28, 5.4], [13.86, 9.06, 0.7], [0.59, 11.48, 12.74], [9.24, 0.77, 6.43], [10.93, 11.92, 8.67], [7.12, 3.07, 9.99], [1.84, 12.46, 1.25], [5.92, 2.32, 13.34], [13.71, 14.3, 9.25], [7.52, 12.15, 5.6], [0.06, 13.53, 7.24], [11.42, 11.55, 14.07], [6.46, 0.74, 2.14], [14.33, 5.77, 5.09], [6.44, 4.18, 0.18], [8.26, 8.69, 4.07], [5.97, 8.4, 9.65], [13.16, 14.5, 5.68], [1.36, 6.04, 0.09], [6.17, 12.11, 11.9], [3.44, 4.37, 11.08], [3.28, 9.87, 10.93], [6.25, 14.29, 11.01], [12.36, 3.79, 2.7], [2.29, 6.33, 11.48], [12.05, 5.44, 4.33], [9.51, 7.12, 8.55], [10.78, 10.76, 3.12], [14.52, 8.71, 10.53], [1.23, 13.73, 12.49], [6.19, 11.56, 2.77], [2.1, 2.33, 14.01], [10.38, 1.2, 9.79], [8.56, 5.38, 5.75], [8.92, 6.73, 1.22], [0.55, 14.21, 2.06], [1.77, 2.74, 10.46], [10.83, 10.21, 12.25], [12.61, 12.43, 10.22]]}}, "density": {"method": "The volume that VASP's r²SCAN+rVV10 gave after the learned potential's quench.", "known_error": "It was about 4% under the measured density in 32 chalcogenide glasses and films.", "g_per_cm3": 4.23}, "thermal_conductivity": {"method": "Calculated by the harmonic theory of Allen and Feldman, in r²SCAN+rVV10 without spin, by our plane-wave PAW DFT code. That relaxed the cell's atoms again at its volume, to 0.003 eV/Å, and found its force constants by perturbation theory, at 300 eV and Γ. They were interpolated to 4×4×4 wavevectors, with the long-ranged forces of the Born charges. A mode's diffusivity sums its couplings to the others by the heat flux, and we gave that sum's delta function a Gaussian's standard deviation of 0.33 meV, which is four spacings of the lower half of the modes. The modes have Bose–Einstein statistics, and the structure is frozen at every temperature. Anharmonicity, the long free paths of sound waves, any electrons' heat and a film's interfaces are left out.", "known_error": "It usually reads low, and it failed its check on changes. For about 35 chalcogenide glasses and films at room temperature, it gave a median of about 0.75 of the measured value, and 0.6 to 1.15 for eight in ten. Most bulk selenides read about 0.7, as did Ge₂Sb₂Te₅, the best-measured film, while one laboratory's films and two Te-rich glasses mostly read high. It followed the changes among bulk Ge–Ga–Se glasses, but among like tellurides it did worse than assuming none. Other temperatures are unchecked, and many such glasses soften or crystallise below 600 K.", "at_300_k_w_per_m_k": 0.149, "along_x_y_and_z_at_300_k_w_per_m_k": [0.128, 0.198, 0.119], "by_temperature_w_per_m_k": {"100 K": 0.137, "150 K": 0.144, "200 K": 0.146, "250 K": 0.148, "300 K": 0.149, "400 K": 0.149, "500 K": 0.15, "600 K": 0.15}}, "dielectric_response": {"method": "Perturbation theory in r²SCAN+rVV10 by our DFT code, on one shifted k-point, with the ions' part from the harmonic modes at Γ. One soft mode can dominate that part in a cell.", "known_error": "These weren't checked against measurements, and defect levels in a quenched cell's gap can inflate them. In 99 chalcogenide cells the electronic constant was a median 6% above that of a method in VASP, and the static one 9%.", "electronic_dielectric_constant": 7.69, "static_dielectric_constant": 9.55, "mean_born_charges_e": {"As": 1.64, "Se": -0.18}}, "run_times": ["r²SCAN+rVV10 relaxation, perturbation theory with a field and Allen–Feldman sums in our DFT code (100 atoms): 1,503 s on 16 vCPUs (AMD EPYC)."]}